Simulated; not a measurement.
{"formula": "BaMgO2", "space_group": "Cmcm", "property": "effective masses", "method": {"name": "r²SCAN without spin–orbit coupling or phonons, as the bare bands' conductivity masses, averaged over each edge's carriers at 300 K", "program": "The DFT code and BoltzTraP2 26.3.1", "known_error": "In our tests against HSE06 with spin–orbit coupling, r²SCAN's mean masses were 8% off for the electrons of 12 semiconductors and 13% off for the holes of nine, which were mostly too light."}, "notes": ["A carrier's mass is the harmonic mean over directions.", "The distance to the next band is the least at one k-point, among the states within 0.1 eV of the edge.", "Coordinates of k are in the reciprocal axes of the conventional cell.", "The remaining notes are on the crystal's structure and ground state.", "The gap in r²SCAN is typically 20 to 30% too narrow, by our tests."], "caution": "The crystal's structure or ground state is in some doubt; see the notes after the results.", "structure": {"cell": {"a": 3.484, "b": 12.075, "c": 5.985}, "sites": [["Ba", "4c", 0, 0.3717, 0.25], ["Mg", "4c", 0, 0.1039, 0.25], ["O", "4a", 0, 0, 0], ["O", "4c", 0, 0.6887, 0.25]], "relaxed_in": "r²SCAN", "starting_structure": "a calculated one from the Open Quantum Materials Database"}, "values": {"electron_mass_mₑ": 0.57, "electron_masses_by_direction_mₑ": {"along a": 0.32, "along b": 0.76, "along c": 1.2}, "electron_density_of_states_mass_mₑ": 0.65, "effective_density_of_conduction_states_at_300_K_per_cm3": 1.3e+19, "conduction_bottom_at": "zone-boundary point k = (0, 1, 0)", "distance_to_the_next_conduction_band_eV": 1.36, "hole_mass_mₑ": 2.0, "hole_masses_by_direction_mₑ": {"along b": 1.3, "along a": 1.7, "along c": 5.5}, "hole_density_of_states_mass_mₑ": 3.8, "effective_density_of_valence_states_at_300_K_per_cm3": 1.9e+20, "valence_top_at": "near k = (0.31, 1, 0.03)", "distance_to_the_next_valence_band_eV": 0.15}, "ground_state": {"method": "r²SCAN", "program": "dft", "energy_above_hull_meV_per_atom": 72, "magnetic_order": "none"}, "notes_on_the_results": {"notes": ["The remaining notes are on the crystal's structure and ground state.", "The crystal's relaxation began in space group Pnma with 16 atoms in the primitive cell, and ended within 0.03 Å of the higher symmetry of space group Cmcm.", "Another structure of this formula, one from the Materials Project in space group P3_121, lies 17 meV per atom below the crystal."]}, "run_times": {"this_property": ["r²SCAN single point with band energies, 2 runs (8 atoms, 80 k-points): 6 s (bands at 1 k-point) and 13 s (bands at 99 k-points) on 4 vCPUs (AMD EPYC).", "r²SCAN single point with band energies, 4 runs (8 atoms, 80 k-points): from 6 s (bands at 256 k-points) to 10 s (bands at 320 k-points) on 16 vCPUs (AMD EPYC), summing to 33 s.", "BoltzTraP2, band interpolation and Boltzmann transport (8 atoms, 5 bands, 601 irreducible k-points): 9 s on 4 vCPUs (Intel Xeon).", "Together these used 11 vCPU-minutes."]}}